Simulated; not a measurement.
{"formula": "Sc3ZrIn", "space_group": "C2/m", "property": "Bader charges", "method": {"name": "r²SCAN, with Bader's analysis of the density", "program": "our DFT code", "known_error": "In our tests on over 100 crystals, our DFT code's and VASP's mean charges of an element differed by 0.01 e in the median, and by about 0.3 e at most, in perchlorates, where our DFT code's match a calculation with all the electrons."}, "notes": ["Sites are numbered by element in the order of the structure's list, and are given only where an element's atoms differ by 0.05 e or more.", "A Bader charge is not an oxidation state: in a salt it's usually smaller, and in an alloy it also counts how the atoms share the space.", "Our own script averages the atoms' charges, and gives any maximum of the density on a bond between two like atoms of a non-metal or metalloid to those atoms.", "Electrons between the atoms, as in an electride, count as an atom's unless the density has a maximum there.", "The remaining notes are on the crystal's structure and ground state.", "r²SCAN can give a metal moments that are too large, or that the real one lacks, and can choose the wrong order."], "caution": "The crystal's structure or ground state is in some doubt; see the notes after the results.", "values": {"mean_charges_e": {"Sc": 1.02, "Zr": -1.16, "In": -1.82}, "charges_of_unlike_sites_e": {"Sc1": 1.22, "Sc2": 1.0, "Sc3": 0.84}, "mean_basin_volumes_Å3": {"Sc": 16.1, "Zr": 33.2, "In": 35.9}, "electrons_outside_the_atoms_per_formula_unit": 0.07}, "structure": {"cell": {"a": 18.767, "b": 3.374, "c": 7.64, "beta": 103.03}, "sites": [["Sc", "4i", -0.0052, 0, 0.2876], ["Sc", "4i", 0.2018, 0, 0.3213], ["Sc", "4i", 0.1872, 0, 0.8699], ["Zr", "4i", 0.4189, 0, 0.9475], ["In", "4i", 0.383, 0, 0.463]], "relaxed_in": "r²SCAN", "starting_structure": "a calculated one from the Alexandria database"}, "ground_state": {"method": "r²SCAN", "program": "our DFT code", "energy_above_hull_meV_per_atom": 75, "magnetic_order": "ferromagnetic", "kind_of_order_is_decided_in_this_method": false}, "notes_on_the_results": {"notes": ["The density has maxima away from the nuclei, whose 0.07 electrons per formula unit belong to no atom.", "The remaining notes are on the crystal's structure and ground state.", "The magnetic order is undecided, since the lowest states are too close to rank with confidence."]}, "run_times": {"this_property": ["Our DFT code, r²SCAN single point with Bader charges (10 atoms, 400 k-points, spin-polarised): 61 s on 16 vCPUs (AMD EPYC)."]}}